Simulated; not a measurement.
{"formula": "Sn7GeO16", "space_group": "Immm", "property": "lattice thermal conductivity", "of": {"temperature_K": 300}, "method": {"name": "the phonons' Boltzmann equation with three-phonon, four-phonon and isotope scattering, and wave-like tunnelling between branches, on forces from r²SCAN", "program": "The DFT code, phono3py 4.13 and FourPhonon 1.3, with our own scripts for the force constants", "known_error": "In our test of r²SCAN near 300 K on 44 crystals that are bonded in three dimensions, it lay typically 13% above single crystals' measured values and 50% above polycrystals', and one in ten was off by a factor of 2."}, "notes": ["The conductivity is the ordered model's. Scattering by disorder is left out, so the disordered alloy's may be several times lower, above all where it mixes unlike masses.", "The conductivity is a mean over directions, for the perfect lattice as it is at 0 K, whether or not that survives to this temperature.", "The force constants were fitted to the forces in 58 randomly displaced supercells, with Born charges found by perturbation theory with r²SCAN.", "The strongest bonds set the cubic forces' share, which says little of a loosely held atom.", "The carriers' medians are weighted by the heat that each mode carries, and that of the free path needn't be the product of the other two. These medians follow whichever modes still carry the heat, so more scattering can raise them.", "Branches are counted from the lowest at each wavevector.", "The phonons' mesh has 294 wavevectors, and a listed mode's share of the heat is that of all its equivalent wavevectors together. The modes nearest Γ also stand for the longer waves that the mesh misses, so their shares, and those of the lowest frequencies, depend on the mesh.", "Tunnelling between branches is in the conductivity, and is left out of the shares of the heat and of the medians. Tunnelling isn't calculated again for any figure in grains, with one isotope or without four-phonon scattering.", "The grains' walls are taken to scatter every phonon.", "This cell is nearly made up of copies of a smaller one, whose branches it folds together, so tunnelling's share isn't settled. In our test, on structures that a learned potential relaxed and with its forces, practically pure MgO, Si and AlN in cells of 16 to 64 atoms got 11 to 25% less conductivity than in their own cells, and up to 22% of it counted as tunnelling, against under 1%.", "Wavevectors q are in the reciprocal axes of the conventional cell.", "The values leave out spin–orbit coupling.", "The remaining notes are on the crystal's structure and ground state.", "The gap of an oxide of Zn, Cd, In or tetravalent Sn in r²SCAN is often half the real one."], "values": {"conductivity_W_per_m_K": 26, "conductivity_by_axis_W_per_m_K": {"a": 25, "b": 25, "c": 29}, "isotopically_pure_conductivity_W_per_m_K": 27, "conductivity_in_100_nm_grains_W_per_m_K": 14, "lattice_thermal_diffusivity_mm2_per_s": 10, "isochoric_heat_capacity_MJ_per_m3_K": 2.6, "heat_carriers": {"median_free_path_nm": 75, "median_speed_km_per_s": 3.6, "median_lifetime_ps": 19, "percent_of_heat_capacity_that_carries_half_the_heat": 1.5}, "frequency_below_which_heat_is_carried_cm-1": {"50%": 87, "90%": 196}, "percent_of_heat_by_frequency_cm-1": {"0 to 50": 18, "50 to 100": 41, "100 to 150": 21, "150 to 200": 10, "200 to 250": 4, "250 to 300": 3, "over 300": 3}, "percent_of_heat_by_branch": {"1": 24, "2": 20, "3": 20, "4": 4, "5": 3, "6": 2, "7 to 72": 26}, "modes_that_carry_the_most_heat": [{"branch": 3, "at": "q = (0, 0, 1/3)", "equivalent_wavevectors": 2, "frequency_cm-1": 71, "speed_km_per_s": 8.0, "lifetime_ps": 86, "percent_of_heat": 4.6}, {"branch": 3, "at": "q = (1/7, 1/7, 1/3)", "equivalent_wavevectors": 8, "frequency_cm-1": 94, "speed_km_per_s": 7.0, "lifetime_ps": 25, "percent_of_heat": 2.7}, {"branch": 3, "at": "q = (0, 1/7, 1/3)", "equivalent_wavevectors": 4, "frequency_cm-1": 85, "speed_km_per_s": 7.3, "lifetime_ps": 34, "percent_of_heat": 2.3}, {"branch": 2, "at": "q = (1/7, 0, 0)", "equivalent_wavevectors": 2, "frequency_cm-1": 28, "speed_km_per_s": 3.9, "lifetime_ps": 200, "percent_of_heat": 2.0}, {"branch": 3, "at": "q = (1/7, 0, 1/3)", "equivalent_wavevectors": 4, "frequency_cm-1": 87, "speed_km_per_s": 7.4, "lifetime_ps": 26, "percent_of_heat": 1.8}, {"branch": 2, "at": "q = (0, 0, 1/3)", "equivalent_wavevectors": 2, "frequency_cm-1": 35, "speed_km_per_s": 3.9, "lifetime_ps": 140, "percent_of_heat": 1.8}, {"branch": 1, "at": "q = (0, 1/7, 1/3)", "equivalent_wavevectors": 4, "frequency_cm-1": 39, "speed_km_per_s": 3.6, "lifetime_ps": 100, "percent_of_heat": 1.7}, {"branch": 1, "at": "q = (1/7, 1/7, 0)", "equivalent_wavevectors": 4, "frequency_cm-1": 39, "speed_km_per_s": 3.7, "lifetime_ps": 99, "percent_of_heat": 1.6}], "heat_capacity_weighted_anharmonic_linewidth_percent_of_frequency": 0.86, "cubic_forces_at_classical_thermal_displacements_percent_of_harmonic": 13, "four_phonon_percent_of_heat_carrying_phonons_scattering": 4, "tunnelling_percent_of_conductivity": null}, "structure": {"cell": {"a": 6.671, "b": 6.682, "c": 12.634}, "sites": [["Sn", "2a", 0, 0, 0], ["Sn", "4i", 0, 0, 0.2544], ["Sn", "4j", 0.5, 0, 0.1233], ["Sn", "4j", 0.5, 0, 0.3765], ["Ge", "2c", 0.5, 0.5, 0], ["O", "4e", 0.3035, 0, 0], ["O", "4f", 0.2051, 0.5, 0], ["O", "8l", 0, 0.1872, 0.3849], ["O", "8l", 0, 0.1944, 0.1268], ["O", "8m", 0.3064, 0, 0.2491]], "relaxed_in": "r²SCAN", "starting_structure": "an ordered model of a disordered alloy, made by putting other elements into a structure from the Materials Project or the Crystallography Open Database and relaxing it with the learned potential PET-OMat"}, "ground_state": {"method": "r²SCAN", "program": "dft", "energy_above_hull_meV_per_atom": 20, "magnetic_order": "none"}, "notes_on_the_results": {"notes": ["The conductivity would be 4% higher without four-phonon scattering, and 1% higher in the relaxation-time approximation.", "Our own correction for the longest sound waves, which phono3py's mesh samples poorly, gives 13% of the conductivity.", "A separate calculation of its harmonic spectrum, by frozen waves, found no imaginary mode at its own wavevectors."]}, "run_times": {"this_property": ["Drawing of randomly displaced supercells: 2 s on 4 vCPUs (AMD EPYC).", "r²SCAN single point, 62 runs: from 8 s (72 atoms, 6 k-points) to 57 s (120 atoms, 12 k-points) on 16 vCPUs, summing to 23 min.", "r²SCAN DFPT permittivity and Born charges with their ground state (24 atoms, 72 k-points, further k-points of its own for the field's response): 55 s on 16 vCPUs (AMD EPYC).", "phono3py and FourPhonon, phonon Boltzmann transport with three-phonon scattering and randomly sampled four-phonon processes, after a fit of force constants to given forces (24 atoms, 294 three-phonon q-points): 5.4 min on 16 vCPUs (Intel Xeon).", "Together these used 7.8 vCPU-hours."]}}